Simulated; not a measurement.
{"formula": "Cu2GaAlSe2S2", "space_group": "C2", "property": "point defect", "of": {"defect": "S vacancy"}, "method": {"name": "DD-RSH-CAM supercell at one k-point, with the atoms held where r²SCAN left them after a search in PBEsol, and corrected for its size", "program": "VASP 6.6.1, with our DFT code for the band gap and the permittivities, and pydefect 0.10.1 for the correction", "known_error": "Seven anion vacancies' levels were 0.2 eV from measured ones on average."}, "notes": ["Charges from +2 to −4 were calculated, in a supercell of 48 atoms whose images lie 10.2 Å apart. There, at one mean-value k-point, away from Γ, VASP relaxed 19 defect structures with PBEsol, and then, with r²SCAN, the best at each charge that the defect held. A relaxation stops, often at its first step in the second functional, once it is predicted to gain under 4 meV more in the first or 8 meV in the second, and that gain is counted. One that runs out of steps may have up to 50 meV left. The size correction (after Kumagai and Oba) uses a static permittivity of 9.2 to 9.9 by axis.", "Only the nearest neighbours are listed, so longer bonds may be left out.", "The remaining notes are on the crystal's structure and ground state.", "r²SCAN puts Cu's and Ag's filled d levels too high, so such a compound's gap is typically 0.6 to 1.1 eV too narrow, and can close."], "caution": "Some of these results are doubtful; see the notes after them.", "structure": {"cell": {"a": 7.705, "b": 10.788, "c": 5.462, "beta": 135.1}, "sites": [["Cu", "2a", 0, 0, 0], ["Cu", "2b", 0, 0.2795, 0.5], ["Ga", "2a", 0, 0.5131, 0], ["Al", "2b", 0, 0.7711, 0.5], ["Se", "4c", 0.2442, 0.1417, 0.9971], ["S", "4c", 0.249, 0.8897, 0.5072]], "relaxed_in": "r²SCAN", "starting_structure": "a calculated one from the Materials Project"}, "values": {"host_band_gap_eV": 2.83, "stable_charges": [2, 0, -1, -2], "transition_levels": [{"charges": "+2/0", "above_valence_band_eV": 0.72, "below_conduction_band_eV": 2.11}, {"charges": "0/-1", "above_valence_band_eV": 2.25, "below_conduction_band_eV": 0.57}, {"charges": "-1/-2", "above_valence_band_eV": 2.37, "below_conduction_band_eV": 0.45}]}, "ground_state": {"method": "r²SCAN", "program": "our DFT code", "energy_above_hull_meV_per_atom": 30, "magnetic_order": "none"}, "notes_on_the_results": {"notes": ["VASP then ran DD-RSH-CAM on seven of the defect's structures and on the perfect cell, with the atoms held. Those are the states that were stable in r²SCAN or might become so, and the hybrid hasn't tested any other charge. The valence-band top is the perfect cell's highest level, moved by r²SCAN's step from its k-point to the true top, and the gap of 2.8 eV is DD-RSH-CAM's by our DFT code. DD-RSH-CAM's share of exact exchange falls from 100% at short range to 14% at long range, which is the inverse of the crystal's electronic permittivity, and is half way between at 0.4 Å. In our tests DD-RSH-CAM gives Cu₂O its measured gap, but makes those of CuCl, CuBr and CuI 0.5 to 0.8 eV too wide.", "As the Fermi level rises through the gap, the defect's charge goes from +2 to 0, then −1, then −2. (+2/0) lies 0.72 eV above the valence-band top and 2.11 eV below the conduction-band bottom. It takes more than one electron at once (negative U), and there the charge +1 lies 1.21 eV higher. (0/−1) lies 2.25 eV above the valence-band top and 0.57 eV below the conduction-band bottom. (−1/−2) lies 2.37 eV above the valence-band top and 0.45 eV below the conduction-band bottom.", "Counting from the valence-band top, the study from r²SCAN's energies, in HSE06's gap of 2.2 eV, has (+2/0) at 0.35 eV; (0/−1) at 1.55 eV; (−1/−2) at 1.88 eV. That puts (+2/0) 1.82 eV, (0/−1) 0.63 eV and (−1/−2) 0.29 eV below HSE06's conduction-band bottom.", "At a charge of +2, its nearest Al (at first 2.28 Å away) moves about 0.9 Å outwards, its 2 nearest Cu (at first 2.29 Å away) move about 0.7 Å outwards, and its nearest Ga (at first 2.32 Å away) moves about 0.75 Å outwards. At a charge of 0, its nearest Al (at first 2.28 Å away) moves about 0.25 Å inwards, its 2 nearest Cu (at first 2.29 Å away) move about 0.6 Å outwards, and its nearest Ga (at first 2.32 Å away) moves about 0.55 Å inwards. At a charge of −1, with one unpaired electron and 55% of the atoms' spin on one Ga, one Cu, one Al and one Se, one Cu atom nearby moves 1.2 Å towards the site, and then has 1 Cu at 2.50 Å, 1 Ga at 2.50 Å, 1 Al at 2.54 Å and 2 Se at 2.71 to 2.74 Å, while one other Cu atom moves 0.6 Å towards the site. At a charge of −2, one Cu atom nearby moves 1.3 Å towards the site, and then has 1 Ga at 2.40 Å, 1 Al at 2.46 Å, 1 Cu at 2.47 Å and 2 Se at 2.76 to 2.88 Å, while one other Cu atom moves 0.7 Å.", "The charge −1 is stable by only 0.06 eV, which is within this method's error, so it may not be stable at all."]}, "run_times": {"this_property": ["Our DFT code, r²SCAN DFPT permittivity and Born charges with their ground state (8 atoms, 128 k-points, further k-points of its own for the field's response): 56 s on 16 vCPUs (AMD EPYC).", "Our DFT code, RPA@r²SCAN dielectric matrix at one q-point with its ground state (8 atoms, 4 k-points, 668 empty bands, 150 eV screening cutoff): 21 s on 16 vCPUs (AMD EPYC).", "Our DFT code, DD-RSH-CAM single point (8 atoms, 112 k-points): 2.1 min on 16 vCPUs (AMD EPYC).", "Our DFT code, DD-RSH-CAM's screened stand-in single point with band energies (8 atoms, 112 k-points, bands at 3 k-points): 1.8 min on 16 vCPUs (AMD EPYC).", "Our DFT code, r²SCAN single point (8 atoms, 75 k-points): 11 s on 4 vCPUs (Intel Xeon 6975P-C).", "Our DFT code, HSE06 single point with band energies (8 atoms, 112 k-points, bands at 3 k-points): 2.0 min on 16 vCPUs (AMD EPYC).", "Our DFT code, r²SCAN single point with band energies (8 atoms, 128 k-points, bands at 4 k-points): 14 s on 4 vCPUs (AMD EPYC).", "Our DFT code, r²SCAN DFPT Γ-point phonons, permittivity and Born charges with their ground state (8 atoms, 128 k-points, further k-points of its own for the field's response): 93 s on 16 vCPUs (AMD EPYC).", "pydefect, finite-size charge corrections, 28 runs: 2 to 3 s each on 4 vCPUs, summing to 62 s.", "Its runs, timed or not, include those on the perfect crystal, and the semilocal search for the defect's structures."]}}